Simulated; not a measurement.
{"formula": "Sc2O3", "space_group": "Pna2_1", "property": "Bader charges", "method": {"name": "r²SCAN, with Bader's analysis of the density", "program": "our DFT code", "known_error": "In our tests on over 100 crystals, our DFT code's and VASP's mean charges of an element differed by 0.01 e in the median, and by about 0.3 e at most, in perchlorates, where our DFT code's match a calculation with all the electrons."}, "notes": ["Sites are numbered by element in the order of the structure's list, and are given only where an element's atoms differ by 0.05 e or more.", "A Bader charge is not an oxidation state: in a salt it's usually smaller, and in an alloy it also counts how the atoms share the space.", "Our own script averages the atoms' charges, and gives any maximum of the density on a bond between two like atoms of a non-metal or metalloid to those atoms.", "The remaining notes are on the crystal's structure and ground state.", "The gap in r²SCAN is typically 20 to 30% too narrow, by our tests."], "caution": "The crystal's structure or ground state is in some doubt; see the notes after the results.", "structure": {"cell": {"a": 5.404, "b": 9.173, "c": 9.941}, "sites": [["Sc", "4a", 0.182, 0.0335, 0], ["Sc", "4a", 0.1862, 0.6608, 0.008], ["Sc", "4a", 0.1921, 0.3461, 0.7824], ["Sc", "4a", 0.1991, 0.3581, 0.201], ["O", "4a", 0.0128, 0.8281, 0.128], ["O", "4a", 0.0199, 0.4832, 0.632], ["O", "4a", 0.0442, 0.1754, 0.1428], ["O", "4a", 0.1518, 0.6658, 0.3685], ["O", "4a", 0.1546, 0.9919, 0.4095], ["O", "4a", 0.1576, 0.3394, 0.4005]], "relaxed_in": "r²SCAN", "starting_structure": "a calculated one from the Alexandria database"}, "values": {"mean_charges_e": {"Sc": 2.08, "O": -1.39}, "charges_of_unlike_sites_e": {"O1": -1.44, "O2": -1.4, "O3": -1.35, "O4": -1.36, "O5": -1.37, "O6": -1.41}, "mean_basin_volumes_Å3": {"Sc": 8.8, "O": 14.6}}, "ground_state": {"method": "r²SCAN", "program": "our DFT code", "energy_above_hull_meV_per_atom": 95, "magnetic_order": "none"}, "notes_on_the_results": {"notes": ["The remaining notes are on the crystal's structure and ground state.", "The crystal lies 95 meV per atom above another structure of this formula, a measured one (COD 4501808) in space group Ia-3."]}, "run_times": {"this_property": ["Our DFT code, r²SCAN single point with Bader charges (40 atoms, 90 k-points): 21 s on 16 vCPUs (AMD EPYC)."]}}